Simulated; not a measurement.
{"formula": "Y2CoGeO6", "space_group": "P2_1/c", "property": "refractive index and optical absorption", "method": {"name": "r²SCAN+U by independent particles, moved to HSE06's gap, without excitons, local fields, phonons or spin–orbit coupling", "program": "dft", "known_error": "We have no test on magnets, and in our tests on 54 other crystals with direct gaps over 1.2 eV, it missed the refractive index measured below the gap by 3% on average."}, "notes": ["In a magnet one shift for all transitions is crude, and those within an ion's own shell, which colour many such crystals, are missing.", "The onsets share the error of HSE06's gap. In our tests on 44 magnetic insulators of 3d metals, HSE06 missed the measured gap, mostly an edge of absorption, by 0.7 eV on average, and was usually too wide.", "The remaining notes are on the crystal's structure and ground state.", "In our tests on oxides, the gap in r²SCAN with a U missed measured ones by 0.5 eV on average, and was about as often too wide as too narrow.", "r²SCAN+U can choose the wrong magnetic order, or give one to a crystal that really has none."], "structure": {"cell": {"a": 5.263, "b": 5.591, "c": 9.149, "beta": 124.62}, "sites": [["Y", "4e", 0.2293, 0.0707, 0.7493], ["Co", "2a", 0, 0, 0], ["Ge", "2d", 0.5, 0, 0.5], ["O", "4e", 0.1544, 0.1821, 0.4481], ["O", "4e", 0.2627, 0.7108, 0.4397], ["O", "4e", 0.3731, 0.0396, 0.2621]], "relaxed_in": "r²SCAN+U (U = 2.3 eV on Co)", "starting_structure": "a calculated one from the Alexandria database"}, "values": {"refractive_index_at_long_wavelengths": 1.99, "electronic_permittivity": 3.95, "refractive_index_at_589_nm": 2.02, "refractive_index_at_589_nm_by_polarisation": {"nearly perpendicular to the ab plane": 2.0, "at 8° from a": 2.03, "at 6° from b": 2.03}, "birefringence_at_long_wavelengths": 0.031, "birefringence_at_589_nm": 0.033, "abbe_number": 46, "onset_of_direct_absorption_at_1_per_μm_eV": 4.83, "onset_above_band_gap_eV": 0.41, "onset_of_direct_absorption_at_10_per_μm_eV": 5.93, "direct_absorption_at_589_nm_per_μm": 0, "efficiency_of_an_ideal_solar_cell_0.5_μm_thick_by_direct_absorption_percent": 0.0}, "ground_state": {"method": "r²SCAN+U", "program": "dft", "energy_above_hull_meV_per_atom": 0, "magnetic_order": "antiferromagnetic"}, "notes_on_the_results": {"notes": ["Every transition is moved up by 1.11 eV, which makes the least direct gap 4.42 eV, as in HSE06. That is also its band gap.", "The transition across r²SCAN+U's least direct gap is forbidden or nearly so: its Kane energy 2|p|²/m is under 0.01 eV. The first transition at that point whose mean Kane energy is 1 eV or more lies 1.95 eV higher.", "Direct absorption that is under 1 per μm, but can still matter in a thick piece, begins at the least direct gap of 4.42 eV.", "Some polarisation reaches 1 per μm at 4.68 eV, and at 4.87 eV all of them do, a spread of 0.19 eV. The first polarisation lies at 22° from a and the last at 18° from b, 77° apart. In between, the strongest absorption falls back to 1.5 per μm, at 4.81 eV.", "Up to 11 eV, the mean ε₂, smoothed by 0.1 eV, has a peak of 6.3 at 9.5 eV."]}, "run_times": {"this_property": ["HSE06 single point with band energies (40 atoms, 18 k-points, bands at 6 k-points, spin-polarised): 2.0 min on 32 vCPUs (AMD EPYC).", "r²SCAN+U single point with independent-particle optics (40 atoms, 96 k-points, 341 bands, k·p interpolation between the k-points, spin-polarised): 5.7 min on 16 vCPUs (AMD EPYC).", "r²SCAN+U single point with independent-particle optics (40 atoms, 96 k-points, 1 k-point for the optics, 118 empty bands, spin-polarised): 3.0 min on 16 vCPUs (AMD EPYC).", "Together these used 3.4 vCPU-hours."]}}